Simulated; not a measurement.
{"formula": "Y2RuSn2", "space_group": "C2/m", "property": "orbital make-up of the electronic states", "method": {"name": "r²SCAN, with Löwdin's projections of the states", "program": "our DFT code", "known_error": "In our tests on 61 crystals, our DFT code and VASP agreed within 0.05 eV on a centre and 1 point on a share nine times in ten, but another choice of orbitals often changes a share by 10 to 60% of itself, and typically moves a centre by 0.1 eV, or by 0.3 for an early metal's d and 0.7 for a metal's p."}, "notes": ["Our DFT code projects the states on free atoms' orbitals, made orthogonal by Löwdin's method, and our own script averages over energy, so counts and shares are approximate.", "A shell's centre is the mean energy of the middle 80% of its filled states, over all its element's atoms, and its marks are the means around their 10% and 90% points. Its count includes its share of the bonds, so a formally empty shell has one too.", "Energies are from the Fermi level, and states are counted down to −12 eV, or −17 for Y 4d, Sn 5s and Sn 5p. A shell may have gaps between its marks, so its centre is a mean and needn't be a level. Weight in a distant band can pull a mark far out, and the centre too.", "Densities of states are of both spins, and are converged to about 5%, except beside narrow peaks and in dips. Those at the Fermi level are averaged over about 0.1 eV, so beside a steep edge they take in its tail.", "The rest of the states lies in shells that aren't named, such as most elements' outer s, or in no orbital, as between the atoms. Most metals' empty p shells aren't projected on, so their neighbours' counts and shares take in part of that weight.", "The d shell of Y is wide enough to take in part of the neighbours' states, so its weight in the filled states and at the Fermi level can be too high.", "These states are calculated without spin–orbit coupling, which would split Sn 5p."], "caution": "The crystal's structure or ground state is in some doubt; see the notes after the results.", "values": {"filled_shells": {"Y 4d": {"electrons_per_atom": 2.0, "centre_eV": -2.04, "lower_mark_eV": -6.2, "upper_mark_eV": -0.4}, "Ru 4d": {"electrons_per_atom": 7.6, "centre_eV": -1.77, "lower_mark_eV": -3.4, "upper_mark_eV": -0.6}, "Sn 5s": {"electrons_per_atom": 1.3, "centre_eV": -7.75, "lower_mark_eV": -9.0, "upper_mark_eV": -4.6}, "Sn 5p": {"electrons_per_atom": 2.9, "centre_eV": -2.6, "lower_mark_eV": -4.9, "upper_mark_eV": -0.7}}, "states_at_the_fermi_level_per_eV_per_atom": 0.46, "mean_states_per_eV_per_atom_in_ranges_from_the_fermi_level": {"−1.5 to 0 eV": 0.93, "−0.3 to 0 eV": 0.6, "0 to 0.3 eV": 0.54, "0 to 1.5 eV": 0.54}, "shares_at_the_fermi_level_percent": {"Y 4d": 43, "Ru 4d": 30, "Sn 5p": 19, "Sn 5s": 2, "the rest": 6}, "states_at_the_fermi_level_per_eV_per_atom_of_its_element": {"Y 4d": 0.5, "Ru 4d": 0.69, "Sn 5s": 0.019, "Sn 5p": 0.22}}, "structure": {"cell": {"a": 10.999, "b": 4.438, "c": 10.976, "beta": 115.44}, "sites": [["Y", "4i", 0.0007, 0, 0.1691], ["Y", "4i", 0.1861, 0, 0.6268], ["Ru", "4i", 0.2804, 0, 0.1694], ["Sn", "4i", 0.3424, 0, 0.9475], ["Sn", "4i", 0.4716, 0, 0.6175]], "relaxed_in": "r²SCAN", "starting_structure": "a calculated one from the Alexandria database"}, "ground_state": {"method": "r²SCAN", "program": "our DFT code", "energy_above_hull_meV_per_atom": 15, "magnetic_order": "none"}, "notes_on_the_results": {"notes": ["Within 1.5 eV of the Fermi level the density of states, per eV and atom and averaged over about 0.1 eV, is highest (1.37) at −1.45 eV. Within 1.5 eV of the Fermi level it is lowest (0.36) at +1.40 eV.", "The remaining notes are on the crystal's structure and ground state.", "Learned potentials relaxed some other structures of this formula and put them higher, and DFT didn't calculate them, so one may still be lower."]}, "run_times": {"this_property": ["Our DFT code, r²SCAN single point with density of states (10 atoms, 9×9×9 k-mesh, 16×16×16 k-mesh for the density of states): 2.1 min on 16 vCPUs (AMD EPYC)."]}}